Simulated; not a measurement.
{"formula": "LaSc5", "space_group": "R32", "property": "orbital make-up of the electronic states", "method": {"name": "r²SCAN, with Löwdin's projections of the states", "program": "our DFT code", "known_error": "In our tests on 61 crystals, our DFT code and VASP agreed within 0.05 eV on a centre and 1 point on a share nine times in ten, but another choice of orbitals often changes a share by 10 to 60% of itself, and typically moves a centre by 0.1 eV, or by 0.3 for an early metal's d and 0.7 for a metal's p."}, "notes": ["Our DFT code projects the states on free atoms' orbitals, made orthogonal by Löwdin's method, and our own script averages over energy, so counts and shares are approximate.", "A shell's centre is the mean energy of the middle 80% of its filled states, over all its element's atoms, and its marks are the means around their 10% and 90% points. Its count includes its share of the bonds, so a formally empty shell has one too.", "Energies are from the Fermi level, and states are counted down to −12 eV, or −17 for La 5d and Sc 3d. A shell may have gaps between its marks, so its centre is a mean and needn't be a level. Weight in a distant band can pull a mark far out, and the centre too.", "Densities of states are of both spins, and are converged to about 5%, except beside narrow peaks and in dips. Those at the Fermi level are averaged over about 0.1 eV, so beside a steep edge they take in its tail.", "The rest of the states lies in shells that aren't named, such as most elements' outer s, or in no orbital, as between the atoms. Most metals' empty p shells aren't projected on, so their neighbours' counts and shares take in part of that weight.", "The d shells of La and Sc are wide enough to take in part of the neighbours' states, so their weight in the filled states and at the Fermi level can be too high.", "The f shell of La is empty in the free atom, so its count is mixed in from other states, and its weight in the filled states and at the Fermi level depends much on the projection."], "caution": "The crystal's structure or ground state is in some doubt; see the notes after the results.", "structure": {"cell": {"a": 5.874, "c": 16.057}, "sites": [["La", "3a", 0, 0, 0], ["Sc", "6c", 0, 0, 0.3294], ["Sc", "9e", 0.6759, 0, 0.5]], "relaxed_in": "r²SCAN", "starting_structure": "a calculated one from the Alexandria database"}, "values": {"filled_shells": {"La 5d": {"electrons_per_atom": 3.1, "centre_eV": -1.17, "lower_mark_eV": -2.4, "upper_mark_eV": -0.3}, "La 4f": {"electrons_per_atom": 0.1, "centre_eV": -0.47, "lower_mark_eV": -1.3, "upper_mark_eV": -0.1}, "Sc 3d": {"electrons_per_atom": 1.8, "centre_eV": -0.81, "lower_mark_eV": -2.0, "upper_mark_eV": -0.1}}, "states_at_the_fermi_level_per_eV_per_atom": 1.42, "mean_states_per_eV_per_atom_in_ranges_from_the_fermi_level": {"−1.5 to 0 eV": 1.24, "−0.3 to 0 eV": 1.55, "0 to 0.3 eV": 1.41, "0 to 1.5 eV": 1.64}, "shares_at_the_fermi_level_percent": {"Sc 3d": 73, "La 5d": 12, "La 4f": 2, "the rest": 13}, "states_at_the_fermi_level_per_eV_per_atom_of_its_element": {"La 5d": 1.0, "La 4f": 0.17, "Sc 3d": 1.24}}, "ground_state": {"method": "r²SCAN", "program": "our DFT code", "energy_above_hull_meV_per_atom": 75, "magnetic_order": "ferromagnetic", "kind_of_order_is_decided_in_this_method": false}, "notes_on_the_results": {"notes": ["Within 1.5 eV of the Fermi level the density of states, per eV and atom and averaged over about 0.1 eV, is highest (2.14) at +1.35 eV. Within 1.5 eV of the Fermi level it is lowest (0.68) at −1.35 eV.", "The remaining notes are on the crystal's structure and ground state.", "Another structure of this formula, one from Alexandria in space group Cm, lies 8 meV per atom below the crystal.", "The magnetic order is undecided, since the lowest states are too close to rank with confidence. DFT often gives a metal weak moments that the real one lacks, so this one's may not be real."]}, "run_times": {"this_property": ["Our DFT code, r²SCAN single point with density of states (6 atoms, 8×8×8 k-mesh, 14×14×14 k-mesh for the density of states, spin-polarised): 43 s on 16 vCPUs (Intel Xeon)."]}}